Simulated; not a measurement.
{"formula": "FeNi9Ga2", "space_group": "P4/mmm", "property": "electric field gradients and quadrupole couplings", "method": {"name": "r²SCAN", "program": "our DFT code", "known_error": "In our tests on 74 crystals, none a known magnet or with a U, 83 quadrupole couplings lay typically 10% from the measured ones, but small ones can be far off, and in four salts with nearly degenerate d orbitals Fe's Mössbauer splittings were mostly 1.6 to 3 times too large."}, "notes": ["The gradients are for atoms at rest. Vzz is the tensor's principal value of largest size. A coupling is the size of eQVzz/h, for the isotope's tabulated quadrupole moment Q (Stone, IAEA, INDC(NDS)-0833, 2021). A site's number counts its element's sites in the structure's order.", "The gradient at Ni1, Ni2, Ni3 and Ni4 is less sure than the known error says. In our repeats of gradients over 0.3 × 10²¹ V/m² that passed our other checks, our DFT code's and VASP's sizes differed by over a quarter at 17 of 48 sites of Ni and 12 of 44 of Ir, against 4% of all others.", "The gradients are those of the magnetic state, whose order, uneven filling of the orbitals or slight distortion can give a site a gradient or an asymmetry that the structure's symmetry forbids. Where it makes a site's atoms differ, the largest is given. An NQR line leaves out the hyperfine field of that order, which would split it.", "The remaining notes are on the crystal's structure and ground state.", "r²SCAN can give a metal moments that are too large, or that the real one lacks, and can choose the wrong order."], "caution": "Some of these results are doubtful; see the notes after them.", "structure": {"cell": {"a": 3.534, "c": 10.573}, "sites": [["Fe", "1a", 0, 0, 0], ["Ni", "1c", 0.5, 0.5, 0], ["Ni", "2e", 0, 0.5, 0.5], ["Ni", "2h", 0.5, 0.5, 0.3327], ["Ni", "4i", 0, 0.5, 0.1633], ["Ga", "2g", 0, 0, 0.3329]], "relaxed_in": "r²SCAN", "starting_structure": "a calculated one from the Materials Project"}, "values": {"sites": {"Fe": {"Vzz_1e21_V_per_m2": 0.66, "asymmetry": 0.0}, "Ni1": {"Vzz_1e21_V_per_m2": 0.58, "asymmetry": 0.0, "isotope": "61Ni", "quadrupole_coupling_size_MHz": 2.26, "highest_NQR_line_MHz": 1.13}, "Ni2": {"Vzz_1e21_V_per_m2": -2.01, "asymmetry": 0.18, "isotope": "61Ni", "quadrupole_coupling_size_MHz": 7.87, "highest_NQR_line_MHz": 3.96}, "Ni3": {"Vzz_1e21_V_per_m2": -1.47, "asymmetry": 0.0, "isotope": "61Ni", "quadrupole_coupling_size_MHz": 5.75, "highest_NQR_line_MHz": 2.87}, "Ni4": {"Vzz_1e21_V_per_m2": 0.47, "asymmetry": 0.48, "isotope": "61Ni", "quadrupole_coupling_size_MHz": 1.84, "highest_NQR_line_MHz": 0.957}, "Ga": {"Vzz_1e21_V_per_m2": 0.08, "asymmetry": 0.0, "Vzz_axis": "along c", "isotope": "69Ga", "quadrupole_coupling_size_MHz": 0.317, "highest_NQR_line_MHz": 0.158}}}, "ground_state": {"method": "r²SCAN", "program": "our DFT code", "energy_above_hull_meV_per_atom": 0, "magnetic_order": "ferromagnetic"}, "notes_on_the_results": {"notes": ["By Löwdin's projections, Ga's p orbital along the axis of Vzz holds 0.91 electrons, and the two across it 0.88 each on average. These counts move charge from anions to cations, so they compare only between sites with like neighbours, and to about 0.03 electron. In our tests an imbalance of under 0.2 electron followed the gradient poorly.", "At Fe, Ni1, Ni2, Ni3 and Ni4, a coarser mesh of k-points may change the gradient by up to a quarter, or by 0.04 × 10²¹ V/m² where it is small."]}, "run_times": {"this_property": ["Our DFT code, r²SCAN single point with electric field gradients, 2 runs (12 atoms, spin-polarised): 43 s (726 k-points) and 84 s (1,352 k-points) on 16 vCPUs (AMD EPYC).", "Our DFT code, r²SCAN single point (12 atoms, 726 k-points, spin-polarised): 48 s on 16 vCPUs (AMD EPYC).", "Together these used 47 vCPU-minutes."]}}